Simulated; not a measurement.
{"formula": "La3YbCu2O8", "space_group": "P4mm", "property": "magnetic ground state among collinear orders", "method": {"name": "r²SCAN+U (U = 3 eV on Cu)", "program": "dft", "known_error": "It can choose the wrong order, or give one to a crystal that really has none, and on three antiferromagnets of divalent Cu in our tests, r²SCAN with a U made the strongest coupling 1.3 to 1.9 times the measured one."}, "notes": ["The moments are spins alone, and a site's is that within a sphere whose radius is about 0.4 of its atom's shortest bond.", "A label such as Cu1 counts that element's sites, in the structure's order.", "r²SCAN binds trivalent Yb too weakly, by about 0.6 eV for each Yb atom beyond its usual error, and divalent YbCl₂ by 0.4, in our tests against measurement. It also puts Yb's filled 4f levels too high, which narrows the gap of a compound of divalent Yb or closes it.", "Beside the open 4f shell of trivalent Ce, Eu or Yb, the gap in r²SCAN+U usually opens at the 4f levels, and was 4 to 8 times too narrow in our tests on five oxides."], "caution": "Some of these results are doubtful; see the notes after them.", "structure": {"cell": {"a": 3.947, "c": 12.324}, "sites": [["La", "1a", 0, 0, 0], ["La", "1a", 0, 0, 0.3048], ["La", "1b", 0.5, 0.5, 0.5153], ["Yb", "1b", 0.5, 0.5, 0.8053], ["Cu", "1a", 0, 0, 0.6727], ["Cu", "1b", 0.5, 0.5, 0.1528], ["O", "2c", 0.5, 0, 0.1526], ["O", "2c", 0.5, 0, 0.4101], ["O", "2c", 0.5, 0, 0.6688], ["O", "2c", 0.5, 0, 0.8948]], "relaxed_in": "r²SCAN+U (U = 3 eV on Cu)", "starting_structure": "a guess, made by putting other elements into another crystal's structure, and relaxing or resizing it with learned potentials"}, "values": {"magnetic_order": "antiferromagnetic", "kind_of_order_is_decided_in_this_method": true, "net_moment_μB_per_formula_unit": 0.0, "site_moments_μB": {"Yb": [0.9, -0.9], "Cu1": [0.57, -0.57], "Cu2": [0.55, -0.55]}, "list_of_orders": [{"order": "the ground state's order (spins opposed in all of the Cu1–Cu1 pairs at 3.95 Å, all of the Cu2–Cu2 pairs at 3.95 Å, half of the Cu1–Cu2 pairs at 6.54 Å, half at 7.00 Å and half of the Cu1–Yb pairs at 3.24 Å)", "energy_meV_per_magnetic_atom": -99}, {"order": "spins opposed in half of the Cu1–Cu1 pairs at 3.95 Å and half of the Cu1–Yb pairs at 3.24 Å (0.6 μB on only half of the Cu)", "energy_meV_per_magnetic_atom": -20}, {"order": "spins opposed in half of the Cu2–Cu2 pairs at 3.95 Å (0.6 μB on only half of the Cu)", "energy_meV_per_magnetic_atom": -11.7}, {"order": "parallel spins (0.2 μB on Cu)", "energy_meV_per_magnetic_atom": 0}]}, "ground_state": {"method": "r²SCAN+U", "program": "dft", "energy_above_hull_meV_per_atom": 29}, "notes_on_the_results": {"notes": ["By their coarse meshes of k-points, the list's energies can be several meV off.", "Cu spins are opposed in all of the Cu1–Cu1 pairs at 3.95 Å and in all of the Cu2–Cu2 pairs at 3.95 Å. Yb spins are opposed in all of the Yb–Yb pairs at 3.95 Å and in none at 5.58 Å. The spins form alternating (110) layers, 2.8 Å apart. The pairs of Cu spins that O bridges at over 140° are Cu–O–Cu at 3.95 Å (177 to 180°), all opposed.", "This is the lowest state found from 15 collinear starts. The list's distances and energies, per Yb or Cu atom, are from rougher runs with fewer k-points, on the structure relaxed from parallel spins. With the two compared states relaxed and with the full k-points, this state lies 107 meV per Yb or Cu atom below parallel spins. The list leaves out further states, from 0.0 up. In the list, the states at −20, −11.7 and 0 are metals.", "The electrons with a U may settle in several states, and this is the lowest that a search found in this cell.", "Its bands and formation energy have no values with spin–orbit coupling, since the run with it ended with other moments than the run without, which may or may not be the coupling's doing.", "The sizes of their spin moments in μB with the coupling, and in brackets without it, are: Yb 0.83 (0.90), Cu 0.56 (0.56)."]}}